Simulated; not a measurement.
{"formula": "URhIn5", "space_group": "P4/mmm", "property": "altermagnetism and spin splitting", "method": {"name": "r²SCAN", "program": "dft", "known_error": "Its classing of a given order agreed with a second analysis for all 137 antiferromagnets in our tests, so it is as sure as the calculated order and structure."}, "notes": ["These values belong to the calculated collinear order, which may well not be the real one, and another order would have others.", "In the calculated order, spins are opposed in all of the U–U pairs at 4.64 Å and in none at 6.56 Å. The real crystal's pattern can be another.", "The values leave out spin–orbit coupling.", "The remaining notes are on the crystal's structure and ground state.", "A partly filled 5f shell has several states in r²SCAN, and a calculation can end in one that is up to 0.1 eV per atom above the lowest, with another gap and another ranking of the magnetic orders. In our tests, r²SCAN's volumes for metals with moments on uranium ran from 4% too small to 7% too large.", "The moments on uranium are the spins alone, without the orbital moment, which opposes the spin and is usually as large or larger. The real moments on uranium, and their order, may be quite different, and in many such metals they vanish.", "DFT can miss strong correlation in the 5f bands of uranium, so the real states at the Fermi level may be quite different.", "r²SCAN can give a metal moments that are too large, or that the real one lacks, and can choose the wrong order."], "caution": "The crystal's structure or ground state is in some doubt; see the notes after the results.", "values": {"is_altermagnet": false, "largest_spin_moment_within_a_sphere_μB": 2.6}, "measured": ["Measured: ordered moment 1.65 μB (single crystal, for U, single-crystal neutron diffraction)."], "structure": {"cell": {"a": 4.638, "c": 7.521}, "sites": [["U", "1a", 0, 0, 0], ["Rh", "1b", 0, 0, 0.5], ["In", "1c", 0.5, 0.5, 0], ["In", "4i", 0, 0.5, 0.3035]], "relaxed_in": "r²SCAN", "starting_structure": "a calculated one from the Open Quantum Materials Database"}, "ground_state": {"method": "r²SCAN", "program": "dft", "energy_above_hull_meV_per_atom": 0, "magnetic_order": "antiferromagnetic", "kind_of_order_is_decided_in_this_method": false}, "notes_on_the_results": {"notes": ["It isn't an altermagnet, since a translation takes one spin's atoms to the other's, which makes the two spins' bands the same at every k-point. None of the orders that were searched is one.", "The remaining notes are on the crystal's structure and ground state.", "Its orders lie further apart than couplings of spins could put them, mostly by their fillings of the 5f orbitals, so the order is in doubt."]}}